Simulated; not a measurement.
{"formula": "AuIrF6", "space_group": "P-1", "property": "phonon spectrum", "method": {"name": "harmonic phonons by finite displacements in r²SCAN+rVV10", "program": "The DFT code for the forces and phonopy 4.13 for the interpolation, with our own scripts for the force constants and sums", "known_error": "In our tests of r²SCAN on magnetic insulators, mostly with a U, the highest optical frequency at Γ, without any longitudinal shift, was typically 1% from the measured one and at worst 35% (17 crystals), and the entropy, which lacks the spins' part, up to 22% too low (4)."}, "notes": ["The force constants are from frozen waves at 8 distinct wavevectors, on a superlattice that is at least 9 Å across.", "The LO–TO splitting is from Born charges and ε∞ found by perturbation theory with PBEsol+U, on the crystal as relaxed in PBEsol+U, with a U of 2.5 eV on Au and 2.5 eV on Ir, so the longitudinal modes and the highest frequency are less sure than the rest.", "The optical frequencies at Γ are without the shift of the longitudinal modes.", "The sums over the modes are given whether or not the crystal survives to each temperature, and leave out anharmonicity, thermal expansion and the spins' part.", "An instability between the calculated wavevectors could be missed, as could a weak one to a uniform strain.", "The Debye temperature is that of a Debye spectrum with the same mean frequency, and can lie far from the usual one, which rests on the sound waves.", "The dispersion's lines are in the reciprocal axes of the conventional cell, and run from Γ up to the wave that doubles the primitive cell. A point with * is interpolated, which is least sure for the lowest branches, and can make a real mode imaginary. At ζ = 0 the longitudinal modes have their shift for that direction. On a superlattice under 10 Å across, a low mode with * can be off by half or more, as one was in our test of HfVGe. Here the interpolation may well make the lowest modes too soft.", "Wavevectors q are in the reciprocal axes of the conventional cell.", "The values leave out spin–orbit coupling.", "The remaining notes are on the crystal's structure and ground state.", "Without a U, the gap in r²SCAN+rVV10 of a compound with moments on an open d shell can be several times too narrow.", "The magnetic orders were compared without spin–orbit coupling, which is strong on Ir, and can change which is lowest.", "r²SCAN+rVV10 can choose the wrong magnetic order, or give one to a crystal that really has none."], "caution": "Some of these results are doubtful; see the notes after them.", "values": {"has_imaginary_modes": false, "highest_frequency_cm-1": 641, "optical_frequencies_at_gamma_cm-1": [78, 100, 119, 130, 142, 162, 205, 224, 232, 242, 245, 269, 283, 361, 396, 515, 534, 537, 563, 598, 609], "highest_longitudinal_frequency_at_gamma_cm-1": 641, "frequencies_at_zone_boundary_cm-1": {"q = (0, 1/2, 0)": [25, 28, 65, 80, 91, 111, 132, 142, 144, 210, 226, 235, 243, 253, 273, 277, 357, 398, 511, 537, 544, 566, 606, 620], "q = (0, 0, 1/2)": [37, 45, 60, 72, 90, 100, 116, 137, 166, 210, 212, 243, 247, 266, 293, 300, 344, 346, 503, 530, 547, 567, 610, 615], "q = (1/2, 0, 1/2)": [46, 56, 59, 69, 77, 96, 129, 131, 142, 203, 224, 247, 248, 254, 273, 281, 365, 396, 508, 537, 546, 571, 605, 608], "q = (1/2, 0, 0)": [48, 49, 63, 68, 80, 96, 106, 128, 177, 205, 219, 241, 242, 264, 292, 322, 334, 347, 501, 534, 548, 573, 604, 622], "q = (1/2, 1/2, 1/2)": [52, 58, 63, 81, 87, 103, 125, 129, 144, 207, 215, 232, 244, 255, 270, 292, 361, 399, 504, 541, 543, 569, 608, 608], "q = (1/2, 1/2, 0)": [55, 66, 66, 71, 86, 104, 110, 145, 175, 202, 225, 232, 246, 248, 285, 314, 346, 348, 500, 542, 547, 575, 597, 611], "q = (0, 1/2, 1/2)": [57, 64, 66, 73, 92, 94, 116, 127, 153, 204, 219, 245, 253, 266, 285, 305, 340, 345, 509, 528, 544, 570, 607, 613]}, "dispersion_cm-1": {"(ζ, 0, 0)": {"ζ = 0": [0, 0, 0, 79, 100, 119, 137, 144, 162, 206, 226, 232, 242, 245, 269, 283, 361, 398, 515, 535, 537, 577, 609, 612], "ζ = 1/8*": [15, 20, 28, 76, 96, 116, 131, 144, 165, 206, 225, 232, 243, 247, 272, 288, 358, 392, 512, 533, 542, 575, 607, 615], "ζ = 1/4*": [29, 39, 51, 69, 84, 110, 119, 142, 168, 206, 223, 235, 242, 252, 279, 301, 348, 378, 506, 533, 547, 574, 605, 619], "ζ = 3/8*": [40, 56, 59, 67, 76, 100, 112, 132, 174, 205, 220, 240, 242, 260, 287, 316, 336, 359, 502, 534, 548, 573, 604, 621], "ζ = 1/2": [48, 49, 63, 68, 80, 96, 106, 128, 177, 205, 219, 241, 242, 264, 292, 322, 334, 347, 501, 534, 548, 573, 604, 622]}, "(0, ζ, 0)": {"ζ = 0": [0, 0, 0, 88, 100, 119, 130, 143, 162, 205, 225, 232, 245, 246, 271, 283, 362, 396, 515, 536, 537, 563, 609, 641], "ζ = 1/8*": [5, 14, 29, 83, 100, 120, 130, 143, 159, 207, 223, 232, 246, 250, 270, 281, 362, 396, 515, 536, 539, 563, 608, 638], "ζ = 1/4*": [14, 23, 52, 76, 98, 118, 131, 145, 153, 209, 221, 233, 246, 252, 269, 280, 360, 396, 514, 536, 541, 564, 607, 631], "ζ = 3/8*": [24, 26, 64, 75, 94, 114, 132, 144, 146, 209, 224, 235, 245, 253, 271, 278, 358, 397, 512, 537, 543, 565, 606, 624], "ζ = 1/2": [25, 28, 65, 80, 91, 111, 132, 142, 144, 210, 226, 235, 243, 253, 273, 277, 357, 398, 511, 537, 544, 566, 606, 620]}, "(0, 0, ζ)": {"ζ = 0": [0, 0, 0, 78, 100, 119, 130, 151, 162, 206, 224, 232, 242, 245, 270, 283, 361, 397, 515, 536, 537, 570, 609, 612], "ζ = 1/8*": [10, 16, 24, 74, 102, 116, 131, 144, 164, 207, 222, 235, 242, 249, 269, 288, 357, 392, 513, 533, 541, 569, 609, 613], "ζ = 1/4*": [21, 32, 48, 65, 96, 114, 131, 133, 166, 208, 218, 240, 244, 259, 269, 300, 345, 380, 508, 531, 545, 568, 610, 614], "ζ = 3/8*": [31, 46, 57, 69, 85, 115, 116, 136, 166, 210, 214, 243, 247, 265, 278, 309, 335, 364, 504, 530, 547, 567, 610, 615], "ζ = 1/2": [37, 45, 60, 72, 90, 100, 116, 137, 166, 210, 212, 243, 247, 266, 293, 300, 344, 346, 503, 530, 547, 567, 610, 615]}}, "density_of_states": {"bin_width_cm-1": 40, "percent_of_modes": [3, 13, 11, 8, 2, 11, 14, 4, 5, 4, 0, 0, 4, 8, 5, 8, 0]}, "mean_frequency_cm-1": 278, "mean_frequency_by_element_cm-1": {"Au": 98, "Ir": 191, "F": 323}, "debye_temperature_of_the_mean_frequency_K": 533, "widest_gap_cm-1": 101, "branch_groups": [{"branches": 9, "range_cm-1": [0, 177], "kinetic_energy_percent": {"F": 47, "Au": 31, "Ir": 22}}, {"branches": 9, "range_cm-1": [201, 399], "kinetic_energy_percent": {"F": 92}}, {"branches": 1, "range_cm-1": [500, 515], "kinetic_energy_percent": {"F": 89, "Ir": 11}}, {"branches": 2, "range_cm-1": [527, 556], "kinetic_energy_percent": {"F": 91}}, {"branches": 3, "range_cm-1": [563, 641], "kinetic_energy_percent": {"F": 92}}], "zero_point_energy_meV_per_atom": 51.7, "vibrational_free_energy_meV_per_atom": {"50 K": 51, "100 K": 47, "200 K": 32, "298 K": 8, "600 K": -104, "1000 K": -311}, "vibrational_entropy_J_per_K_mol_atoms": {"50 K": 3.9, "100 K": 9.7, "200 K": 19.7, "298 K": 27.4, "600 K": 43.1, "1000 K": 55.4}, "isochoric_heat_capacity_J_per_K_mol_atoms": {"50 K": 5.8, "100 K": 11.2, "200 K": 17.6, "298 K": 20.7, "600 K": 23.7, "1000 K": 24.5}, "isochoric_specific_heat_at_298_K_J_per_g_K": 0.33, "mean_on_site_force_constant_N_per_m": {"Au": 179, "Ir": 809, "F": 152}, "rms_displacement_along_one_axis_at_298_K_Å": null, "rms_displacement_along_one_axis_at_0_K_Å": null, "rms_displacement_by_axis_at_298_K_Å": null}, "structure": {"cell": {"a": 5.016, "b": 4.876, "c": 5.435, "alpha": 105.66, "beta": 93.11, "gamma": 119.18}, "sites": [["Au", "1a", 0, 0, 0], ["Ir", "1f", 0.5, 0, 0.5], ["F", "2i", 0.129, 0.6041, 0.2828], ["F", "2i", 0.2556, 0.1403, 0.6984], ["F", "2i", 0.4493, 0.2007, 0.2459]], "relaxed_in": "r²SCAN+rVV10", "starting_structure": "a calculated one from the Alexandria database"}, "ground_state": {"method": "r²SCAN+rVV10", "program": "dft", "energy_above_hull_meV_per_atom": 41, "magnetic_order": "ferromagnetic"}, "notes_on_the_results": {"notes": ["No mode is imaginary at the wavevectors that were calculated. Between them the interpolation dips to 7i cm⁻¹ in a few modes, which is probably its own error. Calculated directly at q = (1/8, −1/4, 1/8), where it gave 7i, the lowest mode is 16 cm⁻¹.", "The zone's boundary is listed only where a wave doubles the cell. The softest mode there has 43% of its kinetic energy on Au, 36% on Ir and 21% on F.", "The displacements are unsettled and may be far off, and the sums at 50 to 200 K are less sure than the rest, since they rest on the longest waves, which the interpolation makes too soft.", "The forces are those of its calculated ferromagnetic order at 0 K."]}, "run_times": {"this_property": ["r²SCAN+rVV10 single point, 137 runs (spin-polarised): from 17 s (8 atoms, 576 k-points) to 5.0 min (64 atoms, 70 k-points) on 16 vCPUs (AMD EPYC), summing to 2.5 h.", "PBEsol+U single point, 4 runs (8 atoms, spin-polarised): from 8 s (48 k-points, light settings) to 11 s (100 k-points) on 4 vCPUs (AMD EPYC), summing to 37 s.", "PBEsol+U single point (8 atoms, 384 k-points, spin-polarised): 14 s on 16 vCPUs (AMD EPYC).", "PBEsol+U search for the lowest filling of the orbitals, 2 runs (8 atoms, 3×3×3 k-mesh, spin-polarised, light settings): 5 to 30 s each on 4 vCPUs (AMD EPYC).", "PBEsol+U relaxation, 3 runs (8 atoms, spin-polarised): from 10 s (180 k-points, 2 steps) to 21 s (180 k-points, 10 steps) on 16 vCPUs (AMD EPYC), summing to 48 s.", "PBEsol+U single point with band energies, 3 runs (8 atoms, 336 k-points, spin-polarised): from 14 s (bands at 46 k-points) to 32 s (bands at 547 k-points) on 16 vCPUs, summing to 60 s.", "PBEsol+U DFPT permittivity and Born charges with their ground state (8 atoms, 336 k-points, further k-points of its own for the field's response, spin-polarised): 85 s on 16 vCPUs (AMD EPYC).", "phonopy, phonon spectrum and thermal properties from given force constants (8 atoms): 4 s on 4 vCPUs (AMD EPYC).", "phonopy, phonon density of states from given force constants (8 atoms): 2 s on 4 vCPUs (AMD EPYC).", "phonopy, phonon dispersion from given force constants (8 atoms): 2 s on 4 vCPUs (AMD EPYC).", "Together these used 40 vCPU-hours."]}}